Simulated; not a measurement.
{"formula": "Ca2Cu3Ga4Al", "space_group": "P-4m2", "property": "electric field gradients and quadrupole couplings", "method": {"name": "r²SCAN", "program": "dft", "known_error": "In our tests on 74 crystals, 83 quadrupole couplings of various elements lay typically 10% from the measured ones, and within 25% four times in five, though small ones can be far off."}, "notes": ["The gradients are for atoms at rest. Vzz is the tensor's principal value of largest size. A coupling is the size of eQVzz/h, for the isotope's tabulated quadrupole moment Q (Stone, IAEA, INDC(NDS)-0833, 2021). A site's number counts its element's sites in the structure's order."], "caution": "Some of these results are doubtful; see the notes after them.", "structure": {"cell": {"a": 4.105, "c": 10.58}, "sites": [["Ca", "2g", 0, 0.5, 0.2553], ["Cu", "1a", 0, 0, 0], ["Cu", "2g", 0, 0.5, 0.6298], ["Ga", "1c", 0.5, 0.5, 0.5], ["Ga", "1d", 0, 0, 0.5], ["Ga", "2g", 0, 0.5, 0.8577], ["Al", "1b", 0.5, 0.5, 0]], "relaxed_in": "r²SCAN", "starting_structure": "a calculated one from the Alexandria database"}, "values": {"sites": {"Ca": {"Vzz_1e21_V_per_m2": 1.35, "asymmetry": 0.18, "isotope": "43Ca", "quadrupole_coupling_size_MHz": 1.33, "highest_NQR_line_MHz": 0.285}, "Cu1": {"Vzz_1e21_V_per_m2": -0.26, "asymmetry": 0.0, "Vzz_axis": "along c", "isotope": "63Cu", "quadrupole_coupling_size_MHz": 1.4, "highest_NQR_line_MHz": 0.702}, "Cu2": {"Vzz_1e21_V_per_m2": -1.18, "asymmetry": 0.37, "Vzz_axis": "along c (towards a neighbouring Ga)", "isotope": "63Cu", "quadrupole_coupling_size_MHz": 6.28, "highest_NQR_line_MHz": 3.21}, "Ga1": {"Vzz_1e21_V_per_m2": -3.12, "asymmetry": 0.0, "isotope": "69Ga", "quadrupole_coupling_size_MHz": 12.9, "highest_NQR_line_MHz": 6.45}, "Ga2": {"Vzz_1e21_V_per_m2": -2.7, "asymmetry": 0.0, "isotope": "69Ga", "quadrupole_coupling_size_MHz": 11.2, "highest_NQR_line_MHz": 5.58}, "Ga3": {"Vzz_1e21_V_per_m2": 2.37, "asymmetry": 0.13, "isotope": "69Ga", "quadrupole_coupling_size_MHz": 9.79, "highest_NQR_line_MHz": 4.91}, "Al": {"Vzz_1e21_V_per_m2": -0.83, "asymmetry": 0.0, "isotope": "27Al", "quadrupole_coupling_size_MHz": 2.93, "highest_NQR_line_MHz": 0.879}}}, "ground_state": {"method": "r²SCAN", "program": "dft", "energy_above_hull_meV_per_atom": 62, "magnetic_order": "none"}, "notes_on_the_results": {"notes": ["At Cu1, a coarser mesh of k-points changes the gradient by 20%.", "At Cu2, a coarser mesh of k-points changes the gradient by 11%.", "By Löwdin's projections, Cu1's d orbitals hold 9.70 electrons, and dxy + dx²−y² − (dxz + dyz)/2 − dz² is 0.00, with z along the axis of Vzz; Cu2's d orbitals hold 9.70 electrons, and dxy + dx²−y² − (dxz + dyz)/2 − dz² is 0.00, with z along the axis of Vzz. These counts move charge from anions to cations, so they compare only between sites with like neighbours, and to about 0.03 electron. A positive imbalance makes Vzz more positive, but uneven p orbitals, which aren't counted, often outweigh it.", "At Ca, Ga1, Ga2, Ga3 and Al, a coarser mesh of k-points may change the gradient by up to a quarter, or by 0.04 × 10²¹ V/m² where it is small."]}, "run_times": {"this_property": ["r²SCAN single point with electric field gradients (10 atoms, 2,250 k-points): 36 s on 16 vCPUs (AMD EPYC).", "r²SCAN single point with electric field gradients (10 atoms, 1,014 k-points): 40 s on 4 vCPUs (AMD EPYC).", "r²SCAN single point (10 atoms, 486 k-points): 53 s on 4 vCPUs (AMD EPYC).", "Together these used 16 vCPU-minutes."]}}